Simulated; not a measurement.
{"formula": "Ac2CoSi3", "space_group": "Fmmm", "property": "orbital make-up of the electronic states", "method": {"name": "r²SCAN, with Löwdin's projections of the states", "program": "our DFT code", "known_error": "In our tests on 61 crystals, our DFT code and VASP agreed within 0.05 eV on a centre and 1 point on a share nine times in ten, but another choice of orbitals often changes a share by 10 to 60% of itself, and typically moves a centre by 0.1 eV, or by 0.3 for an early metal's d and 0.7 for a metal's p."}, "notes": ["Our DFT code projects the states on free atoms' orbitals, made orthogonal by Löwdin's method, and our own script averages over energy, so counts and shares are approximate.", "A shell's centre is the mean energy of the middle 80% of its filled states, over all its element's atoms, and its marks are the means around their 10% and 90% points. Its count includes its share of the bonds, so a formally empty shell has one too.", "Energies are from the Fermi level, and states are counted down to −12 eV, or −17 for Ac 6d and Si 3p. A shell may have gaps between its marks, so its centre is a mean and needn't be a level. Weight in a distant band can pull a mark far out, and the centre too.", "Densities of states are of both spins, and are converged to about 5%, except beside narrow peaks and in dips. Those at the Fermi level are averaged over about 0.1 eV, so beside a steep edge they take in its tail.", "The rest of the states lies in shells that aren't named, such as most elements' outer s, or in no orbital, as between the atoms. Most metals' empty p shells aren't projected on, so their neighbours' counts and shares take in part of that weight.", "The d shell of Ac is wide enough to take in part of the neighbours' states, so its weight in the filled states and at the Fermi level can be too high.", "The f shell of Ac is empty in the free atom, so its count is mixed in from other states, and its weight in the filled states and at the Fermi level depends much on the projection.", "The values leave out spin–orbit coupling.", "The remaining notes are on the crystal's structure and ground state.", "r²SCAN puts the magnetic metals Cr, Fe and Co too low in energy beside many of their compounds, so one that has been made can seem unstable, most of all where that element is among its competing phases."], "caution": "The crystal's structure or ground state is in some doubt; see the notes after the results.", "structure": {"cell": {"a": 8.328, "b": 9.271, "c": 14.371}, "sites": [["Ac", "8f", 0.25, 0.25, 0.25], ["Ac", "8h", 0, 0.2495, 0], ["Co", "8i", 0, 0, 0.1633], ["Si", "8i", 0, 0, 0.3268], ["Si", "16n", 0.2431, 0, 0.0857]], "relaxed_in": "r²SCAN", "starting_structure": "a calculated one from the Open Quantum Materials Database"}, "values": {"filled_shells": {"Ac 6d": {"electrons_per_atom": 2.2, "centre_eV": -2.72, "lower_mark_eV": -8.6, "upper_mark_eV": -0.4}, "Ac 5f": {"electrons_per_atom": 0.4, "centre_eV": -2.98, "lower_mark_eV": -7.9, "upper_mark_eV": -0.5}, "Co 3d": {"electrons_per_atom": 7.8, "centre_eV": -1.88, "lower_mark_eV": -3.3, "upper_mark_eV": -0.6}, "Si 3p": {"electrons_per_atom": 2.9, "centre_eV": -2.99, "lower_mark_eV": -8.0, "upper_mark_eV": -0.9}}, "states_at_the_fermi_level_per_eV_per_atom": 0.43, "mean_states_per_eV_per_atom_in_ranges_from_the_fermi_level": {"−1.5 to 0 eV": 0.81, "−0.3 to 0 eV": 0.53, "0 to 0.3 eV": 0.51, "0 to 1.5 eV": 0.44}, "shares_at_the_fermi_level_percent": {"Ac 6d": 42, "Co 3d": 30, "Si 3p": 15, "Ac 5f": 5, "the rest": 8}, "states_at_the_fermi_level_per_eV_per_atom_of_its_element": {"Ac 6d": 0.53, "Ac 5f": 0.061, "Co 3d": 0.76, "Si 3p": 0.13}}, "ground_state": {"method": "r²SCAN", "program": "our DFT code", "energy_above_hull_meV_per_atom": 9, "magnetic_order": "antiferromagnetic"}, "notes_on_the_results": {"notes": ["Within 1.5 eV of the Fermi level the density of states, per eV and atom and averaged over about 0.1 eV, is highest (1.15) at −1.35 eV. Within 1.5 eV of the Fermi level it is lowest (0.22) at +1.05 eV.", "The remaining notes are on the crystal's structure and ground state.", "The crystal lies 9 meV per atom above another structure of this formula, one built by analogy in space group P6/mmm.", "Only some starts reach its moments, and DFT often gives such a metal moments that the real one lacks, so this one's may not be real.", "In its magnetic order, a distortion strains the crystal by up to 0.2% and shifts atoms by up to 0.04 Å, which is averaged out in the structure that is given."]}, "run_times": {"this_property": ["Our DFT code, r²SCAN single point with density of states (24 atoms, 90 k-points, 648-point k-mesh for the density of states, spin-polarised): 8.7 min on 16 vCPUs (Intel Xeon)."]}}